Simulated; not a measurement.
{"formula": "La6RhBr10", "space_group": "P-1", "property": "electric field gradients and quadrupole couplings", "method": {"name": "r²SCAN+rVV10", "program": "dft", "known_error": "In our tests on 74 crystals, none a known magnet or with a U, 83 quadrupole couplings lay typically 10% from the measured ones, but small ones can be far off, and in four salts with nearly degenerate d orbitals Fe's Mössbauer splittings were mostly 1.6 to 3 times too large."}, "notes": ["The gradients are for atoms at rest. Vzz is the tensor's principal value of largest size. A coupling is the size of eQVzz/h, for the isotope's tabulated quadrupole moment Q (Stone, IAEA, INDC(NDS)-0833, 2021). A site's number counts its element's sites in the structure's order.", "The gradients are those of the magnetic state, whose order, uneven filling of the orbitals or slight distortion can give a site a gradient or an asymmetry that the structure's symmetry forbids. Where it makes a site's atoms differ, the largest is given. An NQR line leaves out the hyperfine field of that order, which would split it.", "The remaining notes are on the crystal's structure and ground state.", "r²SCAN+rVV10 can choose the wrong magnetic order, or give one to a crystal that really has none."], "caution": "Some of these results are doubtful; see the notes after them.", "values": {"sites": {"La1": {"Vzz_1e21_V_per_m2": 3.0, "asymmetry": 0.62, "isotope": "139La", "quadrupole_coupling_size_MHz": 14.9, "highest_NQR_line_MHz": 3.07}, "La2": {"Vzz_1e21_V_per_m2": 9.38, "asymmetry": 0.99, "isotope": "139La", "quadrupole_coupling_size_MHz": 46.7, "highest_NQR_line_MHz": 8.96}, "La3": {"Vzz_1e21_V_per_m2": -9.2, "asymmetry": 0.6, "isotope": "139La", "quadrupole_coupling_size_MHz": 45.8, "highest_NQR_line_MHz": 9.45}, "Rh": {"Vzz_1e21_V_per_m2": 18.7, "asymmetry": 0.12}, "Br1": {"Vzz_1e21_V_per_m2": -8.52, "asymmetry": 0.74, "Vzz_axis": "at 84° to its shortest bond (to La)", "isotope": "79Br", "quadrupole_coupling_size_MHz": 63.6, "highest_NQR_line_MHz": 34.6}, "Br2": {"Vzz_1e21_V_per_m2": 2.65, "asymmetry": 0.33, "Vzz_axis": "towards a neighbouring La", "isotope": "79Br", "quadrupole_coupling_size_MHz": 19.8, "highest_NQR_line_MHz": 10.1}, "Br3": {"Vzz_1e21_V_per_m2": -8.24, "asymmetry": 0.76, "Vzz_axis": "at 84° to its shortest bond (to La)", "isotope": "79Br", "quadrupole_coupling_size_MHz": 61.5, "highest_NQR_line_MHz": 33.6}, "Br4": {"Vzz_1e21_V_per_m2": -3.33, "asymmetry": 0.42, "Vzz_axis": "at 89° to its shortest bond (to La)", "isotope": "79Br", "quadrupole_coupling_size_MHz": 24.9, "highest_NQR_line_MHz": 12.8}, "Br5": {"Vzz_1e21_V_per_m2": 3.91, "asymmetry": 0.98, "isotope": "79Br", "quadrupole_coupling_size_MHz": 29.2, "highest_NQR_line_MHz": 16.8}}}, "structure": {"cell": {"a": 7.728, "b": 9.489, "c": 9.572, "alpha": 111.23, "beta": 97.37, "gamma": 108.11}, "sites": [["La", "2i", 0.0159, 0.6945, 0.8959], ["La", "2i", 0.1354, 0.049, 0.7475], ["La", "2i", 0.3866, 0.1599, 0.2034], ["Rh", "1a", 0, 0, 0], ["Br", "2i", 0.0987, 0.3746, 0.8321], ["Br", "2i", 0.1811, 0.723, 0.6278], ["Br", "2i", 0.2641, 0.0677, 0.4548], ["Br", "2i", 0.3897, 0.491, 0.2868], ["Br", "2i", 0.4423, 0.8246, 0.0766]], "relaxed_in": "r²SCAN+rVV10", "starting_structure": "a guess, made by putting other elements into another crystal's structure, and relaxing or resizing it with learned potentials"}, "ground_state": {"method": "r²SCAN+rVV10", "program": "dft", "energy_above_hull_meV_per_atom": 38, "magnetic_order": "ferromagnetic", "kind_of_order_is_decided_in_this_method": false}, "notes_on_the_results": {"notes": ["By Löwdin's projections, Br1's p orbital along the axis of Vzz holds 1.87 electrons, and the two across it 1.77 each on average; Br3's p orbital along the axis of Vzz holds 1.86 electrons, and the two across it 1.76 each on average; Br5's p orbital along the axis of Vzz holds 1.75 electrons, and the two across it 1.81 each on average. These counts move charge from anions to cations, so they compare only between sites with like neighbours, and to about 0.03 electron. In our tests an imbalance of under 0.2 electron followed the gradient poorly.", "Where the asymmetry is near 1, Vzz's sign and axis say little.", "The remaining notes are on the crystal's structure and ground state.", "The magnetic order is undecided, since a rougher run with opposed spins, which are slight within the atomic spheres, ended near or below parallel spins and wasn't followed up.", "In r²SCAN+rVV10, a gap as narrow as this crystal's is often half the real one, or less."]}, "run_times": {"this_property": ["r²SCAN+rVV10 single point with electric field gradients (17 atoms, 80 k-points, spin-polarised): 3.4 min on 16 vCPUs (Intel Xeon).", "r²SCAN+rVV10 single point (17 atoms, 80 k-points, spin-polarised): 2.2 min on 16 vCPUs (Intel Xeon).", "Together these used 90 vCPU-minutes."]}}